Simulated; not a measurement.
{"formula": "NaNiO2", "space_group": "C2/m", "property": "the elastic constants, and the bulk, shear and Young's moduli", "method": {"name": "small strains, starting from the crystal as relaxed in BLYP", "program": "our DFT code", "run_in": "BLYP", "as_run": ["Our DFT code strained the relaxed crystal, in BLYP."], "by_quantity": ["bulk modulus: BLYP, Hill's mean"], "in_general": "The cell is strained slightly along each independent direction, its atoms are relaxed, and the elastic constants are read from the stresses, in the ground state's own method and magnetic order. The moduli are Hill's means for a dense polycrystal at 0 K. They say how a perfect crystal gives at first, and nothing of when it yields or breaks. Our DFT code, VASP or ABINIT gives the forces and stresses, and our own scripts fit the constants to them. Outside our DFT code they also relax the atoms, and they correct VASP's stress for its cutoff."}, "notes": ["Our DFT code strained the relaxed crystal, in BLYP."], "values": {"bulk_modulus_in_GPa": 97, "shear_modulus_in_GPa": 60, "Young's_modulus_in_GPa": 150}, "structure": {"cell": {"a": 5.589, "b": 2.878, "c": 5.687, "beta": 112.1}, "sites": [["Na", "2a", 0, 0, 0], ["Ni", "2d", 0, 0.5, 0.5], ["O", "4i", 0.208, 0, 0.6969]], "relaxed_in": "BLYP", "starting_structure": "a measured one from the Crystallography Open Database"}, "notes_on_the_results": {"notes": ["Elastic constants in GPa (atoms relaxed under strains of about 1%, x along a and y in the plane of a and b): C₁₁ = 129, C₁₂ = 74.6, C₁₃ = 45.0, C₂₂ = 288, C₂₃ = 57.9, C₃₃ = 177, C₄₄ = 54.6, C₅₅ = 52.2, C₆₆ = 72.7, C₁₅ = 15.7, C₂₅ = 10.1, C₃₅ = 11.7, C₄₆ = 16.0.", "A polycrystal, by Hill's mean: bulk modulus 97.3 GPa, shear modulus 60.3 GPa, Young's modulus 150 GPa, Poisson's ratio 0.24."]}, "run_times": {"this_calculation": ["Our DFT code, BLYP relaxation in a fixed cell for the elastic constants, 9 runs (8 atoms, 3,703 k-points, spin-polarised): from 31 s (1 step) to 7.4 min (4 steps) on 16 vCPUs, summing to 30 min."]}}